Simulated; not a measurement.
{"material": "amorphous SiO₂/largely crystalline HfO₂ with an oxide layer of 50% Nb and 50% Tm", "family": "dipole layers between amorphous silica and largely crystalline hafnia", "design": {"dopant": "Tm", "codopant": "Nb", "share": 50}, "added_cations_1e14_per_cm2": {"Nb": 3.63, "Tm": 3.63}, "method": "Learned potentials made this structure. NEP89 quenched the two films, and PET-MAD relaxed them, and then, with every mass set to 25 u, melted the middle of the stack at 5000 K, held it at 3200 K for 4.5 ps, cooled it to 1400 K in 9 ps and then to 100 K, and relaxed it. r²SCAN in our DFT code at 500 eV (PAW, Γ point, dipole correction) then relaxed it for up to 12 steps, towards 0.12 eV/Å. Atoms tagged 0 stayed where the potentials put them, and those tagged 2 moved as one body. The undoped stacks' and crystalline oxides' values were calculated beforehand in our DFT code, with the same PAW files. A threshold shift is the vacuum step of a blank, which is the same stack with a layer of HfO₂, less this stack's. The learned potential is poor for open 4f shells, so it melted Lu in place of Tm, and only the DFT relaxation tells the two apart. There Tm is trivalent, with its 4f electrons held in the core, so their levels are left out of the gap.", "check_against_measurements": "This method missed its check: for six elements, differences between mean shifts were 0.32 V off, where 0.25 was allowed and predicting no change gives 0.44. That supports a large change's direction, and not its size. The other quantities are unchecked. No measured shift was compared for Nb. No measured shift was compared for Tm.", "limits": "There is no silicon channel, gate metal or fixed charge, and the layer was put at the interface by hand. The potentials have no explicit long-range electrostatics. PET-MAD's energies favour large dipoles more than r²SCAN's do, so it probably exaggerates differences between layers. The slab's free faces can set its gap. The melt's height is fixed by an assumed volume for each oxide, which the added thickness mostly repeats.", "note": "This is one small glass. Its step scatters from glass to glass by 0.6 to 1.2 V, depending on the layer, so only the mean of many is a prediction. A state's shares are as our DFT code divides it among the atoms, and another division would give other shares.", "caution": "Some of these results are doubtful; see the notes after them.", "zero_of_the_shifts": "The blank only adds HfO₂ to HfO₂, which should shift nothing, yet its vacuum step lies 0.26 ± 0.05 V from that of the stack with no layer, for an unknown cause. So the zero of these shifts is unsure by about that much, and those from the blank were mostly more negative than the measured ones. This layer's mean shift is negative from the blank and positive from the stack with no layer, so the calculation doesn't show which way it moves a threshold.", "threshold_shift_of_all_cells_V": {"mean": -0.153, "standard_error": 0.073, "cells": 128, "mean_from_the_stack_with_no_layer": 0.112}, "r2SCAN": {"vacuum_step_hafnia_less_silica_eV": 0.343, "slab_gap_eV": 2.206, "highest_filled_state_shares": {"Si": 0.0, "O": 0.96, "Hf": 0.04, "Tm": 0.0, "Nb": 0.0}, "lowest_empty_state_shares": {"Si": 0.03, "O": 0.33, "Hf": 0.0, "Tm": 0.01, "Nb": 0.64}, "threshold_shift_V": -1.736, "largest_force_left_eV_per_angstrom": 0.062, "dopants": {"Nb": {"effective_coordination_number": 4.52, "oxygen_bond_angstrom": 1.897, "share_of_its_oxygens_on_Si": 0.39, "share_of_its_oxygens_on_Hf": 0.44}, "Tm": {"effective_coordination_number": 5.71, "oxygen_bond_angstrom": 2.23, "share_of_its_oxygens_on_Si": 0.19, "share_of_its_oxygens_on_Hf": 0.71}}, "Si_O_Si_bridges": 42, "oxygens_on_one_Si": 12, "O_O_bonds": 0}, "structure_from_the_learned_potentials": {"cell_angstrom": [10.5, 10.5, 29.0], "elements": "Si O O O O O O O O O Si Si O Si O O O O O Si O O Si Si Si O O Si O O O O O Si Si Si Si O O O Si O Si O O Si O Si O O O O O O O Si Si O O Si O Si Si O O Si O O O O O Si Hf Hf O Hf Hf O O O Hf O Hf O O O O O O O O O O O Hf Hf O O O O O O O O O O O Hf O O O Hf O Hf Hf O Hf O O Hf O Hf Hf O O Hf O O Hf O O Hf Hf O Hf O O O Hf O Hf O O Hf Tm O O Nb Tm O O Nb O O Nb O O O O O O Nb O O O Tm Tm O", "tags": "010010000000111110100001100110100011110101010110101010110010011000011110111212122212222222211122112221121221121212111212122211122111212111121221111111111111111111111111", "positions_angstrom": [[1.001, 0.464, 6.019], [0.744, 9.287, 9.774], [0.733, 9.462, 5.392], [10.414, 1.648, 5.677], [2.656, 9.143, 11.662], [9.079, 9.995, 8.356], [3.467, 5.588, 7.231], [7.79, 6.24, 5.031], [2.524, 7.428, 5.406], [0.857, 7.606, 7.344], [3.625, 1.691, 6.482], [9.263, 5.832, 5.613], [9.425, 2.164, 12.022], [6.28, 0.853, 13.506], [7.038, 1.141, 12.086], [7.295, 1.044, 16.388], [7.326, 6.519, 11.471], [1.061, 4.887, 7.58], [0.584, 0.088, 12.042], [0.24, 6.236, 7.974], [2.949, 3.075, 6.969], [9.174, 3.035, 7.71], [0.988, 7.881, 5.741], [8.092, 5.147, 11.12], [2.363, 3.879, 11.012], [4.939, 6.402, 5.083], [7.831, 2.153, 5.653], [0.211, 1.525, 11.326], [0.239, 6.41, 9.566], [4.55, 7.909, 7.163], [1.408, 2.611, 11.32], [6.599, 3.22, 7.71], [0.977, 0.293, 7.625], [2.572, 4.368, 7.843], [7.894, 2.35, 11.493], [0.041, 10.429, 8.854], [0.37, 6.256, 11.158], [7.516, 8.919, 10.184], [10.41, 6.859, 5.021], [4.561, 9.32, 9.478], [3.802, 6.824, 6.198], [7.818, 2.277, 9.877], [9.294, 2.764, 6.087], [8.067, 4.791, 9.518], [5.089, 1.95, 5.815], [6.554, 7.705, 10.713], [2.756, 4.052, 9.45], [7.906, 3.385, 8.688], [5.1, 3.459, 18.16], [3.947, 0.714, 7.716], [4.72, 0.343, 12.967], [9.305, 6.053, 7.238], [10.416, 1.238, 9.778], [6.349, 5.993, 7.193], [1.723, 5.364, 11.519], [2.998, 9.108, 16.294], [7.565, 9.588, 8.687], [6.233, 4.165, 5.256], [0.504, 7.729, 11.846], [6.339, 5.727, 5.586], [6.504, 0.295, 8.461], [4.928, 0.308, 8.901], [1.055, 9.181, 11.349], [2.498, 0.951, 5.571], [7.126, 8.416, 7.668], [6.422, 2.822, 6.123], [9.533, 4.225, 5.361], [9.611, 5.399, 11.656], [5.775, 7.02, 9.477], [3.469, 3.751, 12.184], [4.603, 1.028, 10.351], [5.906, 7.376, 7.898], [1.816, 3.743, 19.681], [9.062, 1.575, 20.212], [1.518, 2.195, 14.682], [8.734, 7.113, 23.55], [5.459, 5.46, 18.894], [1.73, 8.368, 21.966], [3.491, 9.527, 20.343], [1.733, 0.393, 22.161], [3.482, 9.78, 22.45], [5.232, 8.368, 21.968], [3.522, 1.585, 17.773], [10.486, 5.964, 23.974], [3.482, 3.157, 23.921], [8.733, 5.641, 22.164], [10.483, 8.403, 23.923], [5.231, 3.117, 21.965], [6.978, 3.156, 23.92], [6.982, 8.406, 23.925], [3.484, 0.717, 23.974], [1.804, 6.063, 18.93], [3.598, 4.677, 20.31], [6.556, 4.368, 20.25], [3.483, 4.528, 22.45], [10.483, 9.778, 22.452], [7.243, 7.708, 15.291], [4.397, 8.528, 15.662], [10.483, 3.155, 23.919], [6.982, 0.716, 23.979], [1.733, 3.118, 21.965], [2.218, 3.399, 17.706], [10.496, 4.612, 20.334], [3.483, 5.966, 23.977], [4.506, 7.319, 19.177], [8.732, 8.368, 21.968], [5.234, 0.392, 22.16], [3.121, 5.303, 13.572], [7.078, 1.638, 20.487], [5.232, 5.642, 22.161], [9.6, 7.208, 19.4], [6.982, 9.779, 22.454], [6.838, 9.078, 17.73], [1.734, 7.113, 23.548], [5.455, 2.524, 20.022], [7.617, 3.732, 16.48], [0.501, 7.312, 17.789], [8.732, 0.392, 22.165], [1.516, 5.451, 14.58], [5.233, 1.864, 23.548], [8.696, 3.174, 18.871], [8.732, 1.864, 23.55], [5.232, 7.114, 23.55], [6.981, 5.967, 23.974], [10.168, 5.4, 17.417], [5.301, 9.388, 19.096], [5.208, 0.867, 18.756], [10.483, 0.716, 23.975], [1.734, 1.865, 23.548], [4.754, 6.45, 13.845], [8.788, 0.587, 18.45], [7.911, 9.602, 16.028], [6.981, 4.529, 22.449], [3.172, 2.011, 19.791], [10.484, 4.529, 22.449], [1.456, 8.581, 19.084], [6.947, 9.411, 20.269], [10.104, 10.063, 20.333], [8.618, 8.996, 19.157], [1.735, 5.643, 22.158], [8.963, 5.266, 19.072], [3.479, 8.407, 23.92], [8.732, 3.118, 21.966], [2.657, 7.418, 20.087], [1.608, 0.2, 19.717], [3.821, 4.023, 14.801], [9.754, 10.418, 15.311], [8.46, 2.258, 17.161], [5.58, 3.455, 15.986], [1.501, 0.781, 17.502], [6.955, 10.152, 14.28], [5.538, 7.094, 15.416], [3.59, 9.881, 17.607], [10.127, 2.43, 16.307], [0.812, 0.784, 15.736], [7.24, 6.188, 18.614], [2.344, 10.154, 15.194], [5.535, 8.412, 11.775], [0.511, 2.065, 19.874], [9.435, 8.634, 17.259], [7.476, 3.874, 11.913], [4.358, 9.819, 11.353], [4.201, 1.762, 15.977], [1.94, 7.924, 16.506], [5.873, 2.281, 14.113], [0.99, 4.127, 16.138], [3.587, 2.037, 13.995], [5.338, 5.724, 16.666]]}, "structure_after_r2SCAN": {"cell_angstrom": [10.5, 10.5, 29.0], "elements": "Si O O O O O O O O O Si Si O Si O O O O O Si O O Si Si Si O O Si O O O O O Si Si Si Si O O O Si O Si O O Si O Si O O O O O O O Si Si O O Si O Si Si O O Si O O O O O Si Hf Hf O Hf Hf O O O Hf O Hf O O O O O O O O O O O Hf Hf O O O O O O O O O O O Hf O O O Hf O Hf Hf O Hf O O Hf O Hf Hf O O Hf O O Hf O O Hf Hf O Hf O O O Hf O Hf O O Hf Tm O O Nb Tm O O Nb O O Nb O O O O O O Nb O O O Tm Tm O", "tags": "010010000000111110100001100110100011110101010110101010110010011000011110111212122212222222211122112221121221121212111212122211122111212111121221111111111111111111111111", "positions_angstrom": [[1.001, 0.464, 6.019], [0.746, 9.321, 9.775], [0.733, 9.462, 5.392], [10.414, 1.648, 5.677], [2.645, 9.203, 11.66], [9.079, 9.995, 8.356], [3.467, 5.588, 7.231], [7.79, 6.24, 5.031], [2.524, 7.428, 5.406], [0.857, 7.606, 7.344], [3.625, 1.691, 6.482], [9.263, 5.832, 5.613], [9.403, 2.205, 12.001], [6.171, 1.055, 13.525], [6.966, 1.251, 12.107], [7.132, 1.449, 16.411], [7.315, 6.554, 11.453], [1.061, 4.887, 7.58], [0.551, 0.133, 12.03], [0.24, 6.236, 7.974], [2.949, 3.075, 6.969], [9.174, 3.035, 7.71], [0.988, 7.881, 5.741], [8.085, 5.187, 11.102], [2.365, 3.926, 11.021], [4.939, 6.402, 5.083], [7.831, 2.153, 5.653], [0.198, 1.573, 11.316], [0.204, 6.444, 9.554], [4.55, 7.909, 7.163], [1.396, 2.657, 11.31], [6.599, 3.22, 7.71], [0.977, 0.293, 7.625], [2.572, 4.368, 7.843], [7.869, 2.403, 11.493], [0.035, 10.451, 8.862], [0.358, 6.299, 11.151], [7.517, 8.933, 10.181], [10.41, 6.859, 5.021], [4.567, 9.34, 9.505], [3.802, 6.824, 6.198], [7.804, 2.288, 9.876], [9.294, 2.764, 6.087], [8.066, 4.802, 9.5], [5.089, 1.95, 5.815], [6.531, 7.746, 10.723], [2.763, 4.063, 9.443], [7.906, 3.385, 8.688], [4.948, 3.776, 18.183], [3.947, 0.714, 7.716], [4.652, 0.448, 12.973], [9.305, 6.053, 7.238], [10.409, 1.273, 9.762], [6.349, 5.993, 7.193], [1.711, 5.417, 11.467], [2.864, 9.522, 16.244], [7.565, 9.588, 8.687], [6.233, 4.165, 5.256], [0.478, 7.776, 11.829], [6.339, 5.727, 5.586], [6.504, 0.295, 8.461], [4.927, 0.313, 8.913], [1.046, 9.226, 11.357], [2.498, 0.951, 5.571], [7.126, 8.416, 7.668], [6.422, 2.822, 6.123], [9.533, 4.225, 5.361], [9.6, 5.435, 11.639], [5.767, 7.043, 9.477], [3.469, 3.83, 12.179], [4.603, 1.065, 10.337], [5.906, 7.376, 7.898], [1.625, 4.096, 19.709], [8.85, 1.978, 20.259], [1.371, 2.588, 14.709], [8.527, 7.505, 23.588], [5.288, 5.813, 18.906], [1.523, 8.759, 22.004], [3.293, 9.892, 20.372], [1.526, 0.785, 22.198], [3.276, 10.171, 22.488], [5.026, 8.759, 22.006], [3.382, 1.924, 17.841], [10.279, 6.355, 24.012], [3.276, 3.548, 23.959], [8.526, 6.033, 22.202], [10.276, 8.795, 23.96], [5.024, 3.509, 22.002], [6.772, 3.547, 23.958], [6.775, 8.798, 23.963], [3.277, 1.108, 24.012], [1.654, 6.479, 18.897], [3.38, 5.047, 20.344], [6.313, 4.745, 20.296], [3.276, 4.92, 22.487], [10.276, 10.17, 22.49], [7.082, 8.03, 15.428], [4.166, 8.779, 15.575], [10.277, 3.547, 23.957], [6.775, 1.108, 24.017], [1.526, 3.51, 22.002], [2.077, 3.743, 17.734], [10.316, 5.004, 20.334], [3.277, 6.358, 24.015], [4.334, 7.668, 19.221], [8.525, 8.76, 22.006], [5.028, 0.784, 22.198], [3.147, 5.442, 13.54], [6.881, 2.008, 20.554], [5.025, 6.034, 22.199], [9.432, 7.578, 19.398], [6.776, 10.17, 22.492], [6.65, 9.458, 17.797], [1.528, 7.505, 23.586], [5.262, 2.896, 20.084], [7.531, 4.107, 16.476], [0.351, 7.742, 17.788], [8.525, 0.783, 22.203], [1.53, 5.778, 14.466], [5.027, 2.255, 23.586], [8.484, 3.559, 18.896], [8.526, 2.256, 23.587], [5.025, 7.505, 23.588], [6.774, 6.358, 24.012], [10.065, 5.806, 17.369], [5.11, 9.73, 19.171], [5.014, 1.204, 18.866], [10.277, 1.108, 24.013], [1.527, 2.257, 23.586], [4.769, 6.593, 13.855], [8.588, 0.981, 18.487], [7.74, 9.954, 16.153], [6.774, 4.921, 22.487], [2.975, 2.373, 19.835], [10.277, 4.921, 22.487], [1.281, 8.97, 19.108], [6.764, 9.777, 20.323], [9.896, 10.443, 20.369], [8.446, 9.363, 19.251], [1.529, 6.035, 22.196], [8.849, 5.649, 19.011], [3.272, 8.798, 23.958], [8.525, 3.509, 22.004], [2.474, 7.792, 20.116], [1.415, 0.575, 19.778], [3.679, 4.182, 14.845], [9.618, 10.824, 15.393], [8.34, 2.626, 17.194], [5.491, 3.709, 16.008], [1.378, 1.098, 17.55], [6.848, 10.401, 14.353], [5.396, 7.382, 15.441], [3.497, 10.204, 17.583], [10.062, 2.828, 16.406], [0.653, 1.2, 15.808], [7.078, 6.503, 18.605], [2.317, 10.675, 15.166], [5.531, 8.471, 11.788], [0.308, 2.441, 19.898], [9.256, 9.045, 17.327], [7.459, 3.927, 11.895], [4.356, 9.891, 11.389], [4.156, 2.029, 16.081], [1.673, 8.463, 16.443], [5.714, 2.478, 14.086], [0.957, 4.515, 16.104], [3.437, 2.103, 14.146], [5.144, 6.024, 16.691]]}, "notes_on_the_results": {"known_limit": "Where our DFT code holds a lanthanide's 4f shell in the core, it uses pslibrary's PAW files with an added f projector. That projector was set by agreement with VASP, so a repeat in VASP isn't wholly independent. "}, "run_times": ["melt and quench of 2 cells with the learned potential PET-MAD, 64 runs (168 atoms): 2,195 to 6,364 s each on 4 vCPUs (AMD EPYC, Intel Xeon).", "r²SCAN relaxation in our DFT code, 128 runs (168 atoms): 156 to 834 s each on 16 vCPUs (AMD EPYC, Intel Xeon).", "HSE06 single point in our DFT code, 4 runs (168 atoms): 662 to 961 s each on 16 vCPUs (AMD EPYC)."]}